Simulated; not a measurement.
{"property": "XPS core-level shifts at a defect", "host": "4H-SiC", "formula": "SiC", "space_group": "P6_3mc", "defect": "P on a site of C next to Si on a site of C", "symbol": "P_C–Si_C(+1)", "charge": 1, "series": ["Core-level shifts of P in 4H-SiC", "Core-level shifts of the host's atoms around a guest on a site of C next to Si on a site of C in 4H-SiC"], "method": "Every value is calculated by DFT, and not measured, in the plane-wave PAW program VASP 6.6.1. The cell has 160 sites, on a lattice from r²SCAN in our DFT code, with one mean-value k-point, a cutoff of 410 eV and the PAW files C, P_GW and Si_GW. The start is the lowest state of this charge in an earlier search of many sites, shapes and spins, in r²SCAN and HSE06. Its relaxation is in the meta-GGA r²SCAN, as a closed shell. That state's bonds, charges and core levels are used to choose at most three atoms, within 5.5 Å of the defect. On that structure, r²SCAN, the screened hybrid HSE06 and the GGA PBEsol give each one's binding energy as the difference of two total energies (ΔSCF), without and with a whole core hole. Its electron leaves the cell, the valence electrons relax, and the atoms and the other core electrons are held. The hole has no spin, and there is no spin–orbit coupling. Such an energy holds a constant of the PAW file, so only its shift is given, from a reference in the same supercell. Our own code aligns each cell with the perfect one by its far atoms' core levels, and takes out the potential of a charged defect's images, as Kumagai and Oba's point charges (Phys. Rev. B 89, 195205) in the crystal's calculated static permittivity. Bader charges are from critic2, with the smooth valence density summed in the whole density's basins, so they can differ from all-electron ones. The warm-ups start from neutral atoms' density, which in a charged cell draws a harmless warning from VASP's mixer (BRMIX).", "definitions": "A positive shift is to a higher binding energy. It's that between two peaks of one sample, with one Fermi level, in the limit of few defects. A defect that moves the Fermi level also moves all the peaks together, which isn't counted. A charged defect's own potential is counted, with no screening by free carriers or by a nearby defect of the other sign. The initial-state part is from the Kohn–Sham core level in the ground state, and the screening part is the rest, which is negative where the electrons screen the hole better than at the reference. The final state is the one that an SCF with a closed shell reached, and there are no satellites, widths or intensities. Few atoms lie beside a dilute defect, so a shift doesn't show that its peak could be seen. A small v is a vacancy.", "lab_check": "This method missed its lab check, whose mark was a mean miss of 25%. On 36 shifts of a host's atom with one or two known bonds changed, r²SCAN's mean miss was 0.63 eV, or 56% of the measured shifts' mean size (59% in HSE06 and 52% in PBEsol). Of the 34 that were measured at 0.3 eV or more, it gave 33 the right sign and 1 almost no shift, but it gave the smaller shift of Si–H in silicon the wrong sign. All are lines of O, C, Si, Ge or As, so no metal's line was checked, and none was measured at a lone defect in a bulk crystal. They are of the same bond at a surface, at an interface or in a film, where its strain, screening and charge differ. Our shift was too large in 13 of the 14 where our defect was charged (mostly O–H), and too small in 15 of the 22 where it was neutral. On 6 shifts between two forms of a guest, mostly in heavily doped or implanted samples, r²SCAN's mean miss was 2.55 eV (89%), with every sign right. Most of that miss is from two shifts in SiO₂ between forms of opposite charge, which it made about 2.5 times too large.", "known_error": "In our tests in r²SCAN, a cell about twice as large moved 35 shifts at 16 charged defects by a mean 0.02 eV (1.5% of their mean size) and at most 0.08, and 12 shifts at 6 neutral ones by a mean 0.04 eV (6%) and at most 0.15, at a deep defect in silicon. A cutoff of 600 eV with harder PAW files for the light elements moved 20 shifts by a mean 0.01 eV (0.7%). Like atoms' core levels in the perfect cells differ by up to 0.04 eV, and mostly by under 0.01, so a shift of under 0.1 eV means little. Searching 61 defects again, with three times the random moves, found a lower state at 7 of their 183 stable charges (4%).", "notes": ["In our tests on a few gas molecules, the frozen core of this PAW file for P made P 2p shifts about 8% larger than all-electron ΔSCF's in PySCF.", "In our tests on a few gas molecules, the frozen core of this PAW file for Si made Si 2p shifts about 10% larger than all-electron ΔSCF's in PySCF with bonds to F or Cl, and about 20% with bonds to O."], "lines": [{"line": "P 2p", "atom": "P1", "which": "the defect's own P", "neighbours_in_r²SCAN": "4 Si at 2.13 to 2.15 Å", "against": "the line of P_Si(+1) in the same crystal", "shift_eV": {"r²SCAN": -3.09, "HSE06": -3.13, "PBEsol": -2.88}, "agreement_between_methods": "The three methods agree on the sign. They span 0.25 eV, or 8% of their mean size.", "parts_in_r²SCAN_eV": {"initial_state": -2.97, "screening": -0.12}, "alignment_and_images_included_in_r²SCAN_eV": 0.11, "reference_sites_in_r²SCAN": [{"neighbours": "4 C at 1.82 Å", "Bader_charge_e": 2.33}]}, {"line": "Si 2p", "atom": "Si2", "which": "part of the defect itself, on no site of Si's own or sharing one", "neighbours_in_r²SCAN": "4 Si at 2.14 to 2.15 Å", "against": "the mean line of Si's sites in the perfect crystal", "shift_eV": {"r²SCAN": -2.65, "HSE06": -2.61, "PBEsol": -2.36}, "agreement_between_methods": "The three methods agree on the sign. They span 0.29 eV, or 11% of their mean size.", "parts_in_r²SCAN_eV": {"initial_state": -2.34, "screening": -0.31}, "alignment_and_images_included_in_r²SCAN_eV": 0.45, "reference_sites_in_r²SCAN": [{"share": 0.5, "neighbours": "4 C at 1.88 to 1.89 Å", "Bader_charge_e": 2.74, "shift_from_the_mean_eV": -0.02}, {"share": 0.5, "neighbours": "4 C at 1.89 to 1.90 Å", "Bader_charge_e": 2.73, "shift_from_the_mean_eV": 0.02}]}, {"line": "C 1s", "atom": "C17", "which": "of the C at and around the defect, the one with the largest initial-state shift, which is on or near a site of its own, 3.1 Å from the nearest part of the defect", "neighbours_in_r²SCAN": "4 Si at 1.87 to 1.91 Å", "against": "the line of C on the same kind of site in the perfect crystal", "shift_eV": {"r²SCAN": 0.47, "HSE06": 0.49, "PBEsol": 0.46}, "shift_from_the_mean_line_of_all_its_sites_eV": {"r²SCAN": 0.5, "HSE06": 0.51, "PBEsol": 0.49}, "agreement_between_methods": "The three methods agree on the sign. They span 0.03 eV, or 6% of their mean size.", "parts_in_r²SCAN_eV": {"initial_state": 0.52, "screening": -0.05}, "alignment_and_images_included_in_r²SCAN_eV": 0.43, "reference_sites_in_r²SCAN": [{"share": 0.5, "neighbours": "4 Si at 1.88 to 1.90 Å", "Bader_charge_e": -2.73, "shift_from_the_mean_eV": -0.03}, {"is_this_atom's": true, "share": 0.5, "neighbours": "4 Si at 1.89 Å", "Bader_charge_e": -2.73, "shift_from_the_mean_eV": 0.03}]}], "structure_in_r²SCAN": {"shape": "One P lies on a 4-fold site of C, with 4 Si at 2.13 to 2.15 Å. One Si lies on a 4-fold site of C, with 4 Si at 2.14 to 2.15 Å. Those two atoms are 3.11 Å apart. The site of C that holds P is of kind 1 of 2, which has 4 Si at 1.88 to 1.90 Å in the perfect crystal. The site of C that holds Si is of kind 2 of 2, which has 4 Si at 1.89 Å in the perfect crystal.", "largest_force_eV_per_Å": 0.03, "triplet_above_the_closed_shell_at_this_structure_and_k_point_eV": 2.68, "nearest_and_most_shifted_atoms": {"columns": "atom, x, y and z (Å from the defect's middle), and initial-state shift (eV; C 1s, P 2p and Si 2p) from its own site in the perfect crystal, or for one of the defect's own atoms from its reference", "rows": ["P1 -0.001 -0.890 -1.275 -2.97", "Si2 0.001 0.890 1.275 -2.34", "Si3 0.004 1.197 -0.843 -0.12", "Si4 1.758 -1.875 -0.530 +0.46", "Si5 0.001 -0.887 -3.424 +0.38", "Si6 1.769 -0.106 1.985 -0.19", "Si7 0.004 2.917 1.994 -0.26", "Si8 -1.760 -1.884 -0.535 +0.48", "Si9 -1.769 -0.112 1.977 -0.16", "C10 1.567 -3.566 -1.255 +0.45", "C11 -1.564 -3.579 -1.250 +0.47", "Si12 0.002 0.907 4.397 +0.43", "C13 -1.570 -1.777 -3.837 +0.42", "C14 -3.134 -0.876 -1.257 +0.51", "C15 3.133 -0.870 -1.250 +0.51", "C16 1.571 -1.774 -3.840 +0.41", "C17 0.002 0.936 -3.833 +0.52", "Si18 0.001 -2.664 1.910 +0.48", "Si19 3.099 0.911 -0.622 +0.48", "Si20 -3.097 0.908 -0.634 +0.48"]}, "references": {"P_Si(+1)": "One P lies on a 4-fold site of Si, with 4 C at 1.82 Å. The site of Si that holds P is of kind 1 of 2, which has 4 C at 1.88 to 1.89 Å in the perfect crystal."}, "primitive_cell_Å": ["3.0779 0.0000 0.0000", "-1.5390 2.6655 0.0000", "0.0000 0.0000 10.0772"], "supercell_matrix": [[0, 4, 0], [2, -1, -1], [-5, -2, 0]], "nearest_image_Å": 12.3}, "run_times": ["r²SCAN relaxation in VASP, with core levels and a triplet's single point, 2 runs (160 atoms): 224 to 389 s each on 16 vCPUs (Intel Xeon).", "r²SCAN relaxation of the perfect cell in VASP, with core levels and Bader charges (160 atoms): 369 s on 16 vCPUs (AMD EPYC).", "r²SCAN single point in VASP, and its Bader charges in critic2, 3 runs (160 atoms): 135 to 301 s each on 16 vCPUs (AMD EPYC).", "r²SCAN single points without a core hole and with each, in VASP, from a semilocal warm-up, 4 runs (160 atoms): 296 to 752 s each on 16 vCPUs (AMD EPYC).", "HSE06 single point without a core hole, in VASP, from a semilocal warm-up, 3 runs (160 atoms): 473 to 651 s each on 16 vCPUs (AMD EPYC, Intel Xeon).", "HSE06 single point with a core hole, in VASP, from a semilocal warm-up, 8 runs (160 atoms): 397 to 755 s each on 16 vCPUs (AMD EPYC, Intel Xeon).", "PBEsol single points without a core hole and with each, in VASP, from a semilocal warm-up, 4 runs (160 atoms): 174 to 581 s each on 16 vCPUs (AMD EPYC).", "PBEsol single point without a core hole, in VASP, from a semilocal warm-up (160 atoms): 72 s on 16 vCPUs (AMD EPYC)."]}